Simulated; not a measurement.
{"formula": "Ba6PuO8", "space_group": "Fm-3m", "property": "refractive index and optical absorption", "method": {"name": "r²SCAN by independent particles, moved to HSE06's gap, without excitons, local fields, phonons or spin–orbit coupling", "program": "dft", "known_error": "We have no test on magnets, and in our tests on 54 other crystals with direct gaps over 1.2 eV, it missed the refractive index measured below the gap by 3% on average."}, "notes": ["Spin–orbit coupling, which is left out, splits a partly filled f shell, and may change the gap and this spectrum markedly.", "The onsets share the error of HSE06's gap. We have no test on such magnets, and in our tests on four magnetic dioxides of actinides HSE06 missed the measured gap by 0.3 eV on average.", "The remaining notes are on the crystal's structure and ground state.", "A partly filled 5f shell has several states in r²SCAN, and a calculation can end in one that is up to 0.1 eV per atom above the lowest, with another gap and another ranking of the magnetic orders.", "r²SCAN puts the filled 5f levels of plutonium too high and the empty ones too low, so the real gap may be much wider than r²SCAN's, as it was by 1.5 to 2 eV in our tests of three dioxides.", "r²SCAN can choose the wrong magnetic order, or give one to a crystal that really has none."], "caution": "Some of these results are doubtful; see the notes after them.", "structure": {"cell": {"a": 10.89}, "sites": [["Ba", "24d", 0, 0.25, 0.25], ["Pu", "4a", 0, 0, 0], ["O", "8c", 0.25, 0.25, 0.25], ["O", "24e", 0.2071, 0, 0]], "relaxed_in": "r²SCAN", "starting_structure": "a calculated one from the Alexandria database"}, "values": {"refractive_index_at_long_wavelengths": 1.82, "electronic_permittivity": 3.32, "refractive_index_at_589_nm": 1.85, "abbe_number": 37, "onset_of_direct_absorption_at_1_per_μm_eV": 3.55, "onset_above_band_gap_eV": 0.34, "onset_of_direct_absorption_at_10_per_μm_eV": 5.86, "direct_absorption_at_589_nm_per_μm": 0, "efficiency_of_an_ideal_solar_cell_0.5_μm_thick_by_direct_absorption_percent": 1.0}, "ground_state": {"method": "r²SCAN", "program": "dft", "energy_above_hull_meV_per_atom": 27, "magnetic_order": "antiferromagnetic"}, "notes_on_the_results": {"notes": ["Every transition is moved up by 2.28 eV, which makes the least direct gap 3.22 eV, as in HSE06. That is also its band gap.", "The transition across r²SCAN's least direct gap is forbidden or nearly so: its Kane energy 2|p|²/m is under 0.01 eV. No transition at that point up to 3.0 eV higher has a mean Kane energy of 1 eV.", "Direct absorption that is under 1 per μm, but can still matter in a thick piece, begins at the least direct gap of 3.22 eV.", "Some polarisation reaches 1 per μm at 3.53 eV, and at 3.82 eV all of them do, a spread of 0.30 eV. In between, the strongest absorption falls back to 0.96 per μm, at 3.62 eV.", "Up to 10 eV, the mean ε₂, smoothed by 0.1 eV, has peaks of 0.29 at 4.0 eV and 3.2 at 7.4 eV.", "The shift exceeds the gap that it corrects, so the strength of the absorption near the edge is uncertain. Where that absorption is strong, the index is uncertain too, even at long wavelengths. In a magnet one shift for all transitions is crude, and those within an ion's own shell, which colour many such crystals, are missing. Its magnetic order, with its orbitals, has less symmetry than the given structure, and so adds to any difference between polarisations. Domains, or warmth, would average that part out. With Pu, spin–orbit coupling could lower the edge by anything from almost nothing to about 1.2 eV, and no value from this spectrum is corrected for that. If p, d or f levels of Pu form a band edge, spin–orbit coupling mixes them, which can brighten a weak or forbidden transition, though not one that parity forbids, and can shrink the spread between polarisations. r²SCAN misplaces the f levels of Pu, so the transitions from or to them are unreliable.", "The order of its spins splits polarisations that the given structure makes alike, so the spread of the onsets is unsure, and the birefringence may owe something to that order.", "The remaining notes are on the crystal's structure and ground state.", "The ground state's moments on plutonium are the spins alone, without the orbital moments that spin–orbit coupling brings. The real moments on plutonium, and their order, may be quite different, or they may vanish."]}, "run_times": {"this_property": ["HSE06 single point with band energies, 2 runs (30 atoms, 16 k-points, bands at 2 k-points, spin-polarised): 5.1 to 6.2 min each on 32 vCPUs (Intel Xeon).", "PBEsol+U single point, 2 runs (30 atoms, 4 k-points, spin-polarised): 18 to 20 s each on 4 vCPUs (Intel Xeon).", "PBEsol+U search for the lowest filling of the orbitals (30 atoms, 4 k-points, spin-polarised, light settings): 74 s on 4 vCPUs (Intel Xeon).", "r²SCAN single point with independent-particle optics, 2 runs (30 atoms, 64 k-points, spin-polarised): 74 s (1 k-point for the optics, 127 empty bands) and 68 min (206 empty bands, k·p interpolation between the k-points) on 16 vCPUs (Intel Xeon).", "Together these used 25 vCPU-hours."]}}